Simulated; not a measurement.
{"formula": "C", "space_group": "Fd-3m", "property": "the elastic constants, and the bulk, shear and Young's moduli", "method": {"name": "small strains, starting from the crystal as relaxed in revPBE+D3", "program": "our DFT code", "run_in": "revPBE+D3", "as_run": ["Our DFT code strained the relaxed crystal, in revPBE+D3."], "in_general": "The cell is strained slightly along each independent direction, its atoms are relaxed, and the elastic constants are read from the stresses, in the ground state's own method and magnetic order. The moduli are Hill's means for a dense polycrystal at 0 K. They say how a perfect crystal gives at first, and nothing of when it yields or breaks. Our DFT code, VASP or ABINIT gives the forces and stresses, and our own scripts fit the constants to them. Outside our DFT code they also relax the atoms, and they correct VASP's stress for its cutoff."}, "notes": ["Our DFT code strained the relaxed crystal, in revPBE+D3."], "values": {"bulk_modulus_in_GPa": 441, "shear_modulus_in_GPa": 534, "Young's_modulus_in_GPa": 1141}, "structure": {"origin_choice": 2, "cell": {"a": 3.554}, "sites": [["C", "8a", 0.125, 0.125, 0.125]], "relaxed_in": "revPBE+D3", "starting_structure": "a measured one from the Crystallography Open Database"}, "notes_on_the_results": {"notes": ["Elastic constants in GPa (atoms relaxed under strains of about 1%): C₁₁ = 1069, C₁₂ = 127, C₄₄ = 580.", "A polycrystal, by Hill's mean: bulk modulus 441 GPa, shear modulus 534 GPa, Young's modulus 1141 GPa, Poisson's ratio 0.07."]}, "run_times": {"this_calculation": ["Our DFT code, revPBE+D3 relaxation in a fixed cell for the elastic constants, 2 runs (2 atoms, 12×12×12 k-mesh, 3 steps): 1 to 5 s each on 4 vCPUs (Intel Xeon)."]}}